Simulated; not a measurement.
{"formula": "Mg4B2S6O25", "space_group": "P-3", "property": "lattice thermal conductivity", "of": {"temperature_K": 600}, "method": {"name": "the phonons' Boltzmann equation with three-phonon, four-phonon and isotope scattering, and wave-like tunnelling between branches, on forces from r²SCAN", "program": "The DFT code, and phono3py 4.13, with our own scripts for the force constants, the four-phonon rates and the isotopes' scattering", "known_error": "In our test of r²SCAN near 300 K on 44 crystals that are bonded in three dimensions, it lay typically 13% above single crystals' measured values and 50% above polycrystals', and one in ten was off by a factor of 2. Our first tests had four-phonon rates from the quartic constants alone. With this record's method, on r²SCAN's or r²SCAN+rVV10's forces from the DFT code, 68 crystals' conductivities near 300 K lay a median of 12% above their measured values, and missed them by a factor of 1.3 on average. Most of those have no molecular ion."}, "notes": ["The crystal is taken as perfectly ordered, and any mixing of its elements on one kind of site, as in a solid solution, would usually lower the conductivity, and greatly if their masses differ widely.", "The conductivity is a mean over directions, for the perfect lattice as it is at 0 K, whether or not that survives to this temperature.", "The force constants were fitted to the forces in 48 randomly displaced supercells, with Born charges found by perturbation theory with r²SCAN.", "The strongest bonds set the cubic forces' share, which says little of a loosely held atom.", "The carriers' medians are weighted by the heat that each mode carries, and that of the free path needn't be the product of the other two. These medians follow whichever modes still carry the heat, so more scattering can raise them.", "Branches are counted from the lowest at each wavevector.", "The phonons' mesh has 125 wavevectors, and a listed mode's share of the heat is that of all its equivalent wavevectors together. The modes nearest Γ also stand for the longer waves that the mesh misses, so their shares, and those of the lowest frequencies, depend on the mesh. The four-phonon rates are sampled at random, so the lifetime and share of a mode that is scattered mostly that way can be far off.", "Tunnelling between branches is in the conductivity, and is left out of the shares of the heat and of the medians.", "An element's sites are numbered in the order in which the structure lists them.", "Wavevectors q are in the reciprocal axes of the conventional cell.", "The remaining notes are on the crystal's structure and ground state.", "The gap in r²SCAN is typically 20 to 30% too narrow, by our tests."], "structure": {"cell": {"a": 8.022, "c": 7.511}, "sites": [["Mg", "2d", "1/3", "2/3", 0.0464], ["Mg", "2d", "1/3", "2/3", 0.4469], ["B", "2c", 0, 0, 0.1798], ["S", "6g", 0.0405, 0.3529, 0.7481], ["O", "1a", 0, 0, 0], ["O", "6g", 0.0553, 0.864, 0.2622], ["O", "6g", 0.1224, 0.6089, 0.2468], ["O", "6g", 0.1561, 0.4235, 0.9092], ["O", "6g", 0.1523, 0.4325, 0.5869]], "relaxed_in": "r²SCAN", "starting_structure": "a calculated one from the Open Quantum Materials Database"}, "values": {"conductivity_W_per_m_K": null, "conductivity_by_axis_W_per_m_K": {"a": null, "b": null, "c": 2.2}, "isotopically_pure_conductivity_W_per_m_K": null, "conductivity_in_100_nm_grains_W_per_m_K": 2.1, "conductivity_by_axis_within_one_100_nm_grain_W_per_m_K": {"a": null, "b": null, "c": 1.9}, "frequency_below_which_heat_is_carried_in_100_nm_grains_cm-1": {"50%": 66, "90%": 275}, "percent_of_heat_by_the_lowest_three_branches_in_100_nm_grains": 62, "lattice_thermal_diffusivity_mm2_per_s": null, "isochoric_heat_capacity_MJ_per_m3_K": 3.04, "heat_carriers": null, "frequency_below_which_heat_is_carried_cm-1": {"50%": 62, "90%": 195}, "percent_of_heat_by_frequency_cm-1": {"0 to 50": 26, "50 to 100": 46, "100 to 150": 12, "150 to 200": 7, "200 to 250": 1, "250 to 300": 1, "300 to 350": 2, "350 to 400": 1, "400 to 450": 0, "over 450": 5}, "percent_of_heat_by_branch": {"1": 22, "2": 27, "3": 21, "4": 1, "5": 0, "6": 1, "7 to 111": 28}, "modes_that_carry_the_most_heat": [{"branch": 3, "at": "q = (1/5, 0, 0)", "equivalent_wavevectors": 6, "frequency_cm-1": 63, "speed_km_per_s": 6.2, "lifetime_ps": 6.3, "percent_of_heat": 12.7}, {"branch": 2, "at": "q = (1/5, 0, 0)", "equivalent_wavevectors": 6, "frequency_cm-1": 43, "speed_km_per_s": 4.4, "lifetime_ps": 12, "percent_of_heat": 12.0}, {"branch": 1, "at": "q = (0, 1/5, 1/5)", "equivalent_wavevectors": 6, "frequency_cm-1": 50, "speed_km_per_s": 3.6, "lifetime_ps": 12, "percent_of_heat": 6.6}, {"branch": 3, "at": "q = (0, 0, 1/5)", "equivalent_wavevectors": 2, "frequency_cm-1": 58, "speed_km_per_s": 6.2, "lifetime_ps": 8.6, "percent_of_heat": 5.9}, {"branch": 1, "at": "q = (1/5, 0, 1/5)", "equivalent_wavevectors": 6, "frequency_cm-1": 49, "speed_km_per_s": 3.4, "lifetime_ps": 10, "percent_of_heat": 5.2}, {"branch": 1, "at": "q = (1/5, 0, 0)", "equivalent_wavevectors": 6, "frequency_cm-1": 38, "speed_km_per_s": 3.8, "lifetime_ps": 6.6, "percent_of_heat": 5.1}, {"branch": 2, "at": "q = (1/5, 0, 1/5)", "equivalent_wavevectors": 6, "frequency_cm-1": 55, "speed_km_per_s": 4.0, "lifetime_ps": 5.3, "percent_of_heat": 3.9}, {"branch": 2, "at": "q = (0, 1/5, 1/5)", "equivalent_wavevectors": 6, "frequency_cm-1": 55, "speed_km_per_s": 4.1, "lifetime_ps": 4.7, "percent_of_heat": 3.5}], "heat_capacity_weighted_anharmonic_linewidth_percent_of_frequency": 4.0, "cubic_forces_at_classical_thermal_displacements_percent_of_harmonic": 18, "four_phonon_percent_of_heat_carrying_phonons_scattering": null, "tunnelling_percent_of_conductivity": null}, "ground_state": {"method": "r²SCAN", "program": "dft", "energy_above_hull_meV_per_atom": 0, "magnetic_order": "none"}, "notes_on_the_results": {"notes": ["The isotopes' scattering is by Tamura's formula, with each atom's density of modes from our own sum over 9,009 wavevectors, in place of phono3py's widths.", "The four-phonon rates are our own sum of the golden rule. Beside the quartic constants, their amplitude has the cubic ones in second order, which cancel much of the quartic term where stiff bonds swing.", "Resonances, which the three-phonon rates already count, are subtracted from the four-phonon ones, and a rate that then falls below zero is set to zero.", "The values along a and b aren't settled, since in the relaxation-time approximation they change by 36% between a coarser mesh of phonons and this one.", "The bulk crystal's mean conductivity isn't settled, since in the relaxation-time approximation it changes by 25% between a coarser mesh of phonons and this one. That goes for the figures that rest on it too, and the value in grains and the shares of the heat are only rough.", "The conductivity would be 14% higher without four-phonon scattering, and unchanged in the relaxation-time approximation.", "Our own correction for the longest sound waves, which phono3py's mesh samples poorly, gives 15% of the conductivity.", "The grains' walls are taken to scatter every phonon. The conductivity in grains includes 0.82 W/(m K) of tunnelling, which was calculated again with the walls' scattering added to the modes' widths. The values by axis within one grain include tunnelling.", "Tunnelling isn't calculated again for the mean values without four-phonon scattering and with one isotope of each element, but is held at 0.82 W/(m K).", "By the fitted force constants, the lowest optical mode at Γ is 88 cm⁻¹, with 76% of its kinetic energy on O (25% on O5 and 24% on O4) and 19% on S; and the lowest mode of the waves that double the cell, at M, is 64 cm⁻¹, with 72% of its kinetic energy on O (24% on O5 and 15% on O2) and 17% on S. A mode can be low because its atoms are heavy, so these shares needn't show which atom is held most loosely.", "A separate calculation of its harmonic spectrum, by frozen waves, found no imaginary mode at its own wavevectors."]}, "run_times": {"this_property": ["Drawing of randomly displaced supercells: 2 s on 4 vCPUs (AMD EPYC).", "r²SCAN single point, 52 runs: from 7 s (111 atoms, 2 k-points) to 48 s (185 atoms, 2×2×2 k-mesh) on 16 vCPUs (AMD EPYC), summing to 15 min.", "r²SCAN DFPT permittivity and Born charges with their ground state (37 atoms, 3×3×3 k-mesh, further k-points of its own for the field's response): 21 s on 16 vCPUs (AMD EPYC).", "phono3py and our own script, phonon Boltzmann transport with three-phonon scattering and randomly sampled four-phonon processes, after a fit of force constants to given forces (37 atoms, 125 three-phonon q-points): 19 min on 16 vCPUs (Intel Xeon).", "Together these used 9.3 vCPU-hours."]}}